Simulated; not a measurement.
{"formula": "UCl3·7H2O", "space_group": "P-1", "property": "effective masses", "method": {"name": "r²SCAN+rVV10 without spin–orbit coupling or phonons, as the bare bands' conductivity masses, averaged over each edge's carriers at 300 K", "program": "The DFT code and BoltzTraP2 26.3.1"}, "notes": ["A carrier's mass is the harmonic mean over directions.", "The distance to the next band is the least at one k-point, among the states within 0.1 eV of the edge.", "A density-of-states mass is that of one band with both spins which would hold as many carriers.", "The moments are held in their order, which a real crystal may have lost at 300 K. Another order, even of nearly the same energy, can halve or double a heavy mass.", "Values are capped at 50 mₑ. A heavier mass is only rough, and the interpolation's noise can make it far too light.", "In reality an actinide's 5f bands are much changed by spin–orbit coupling and by correlation, which are left out, so the figures for any edge that is made of them are only a rough guide.", "Coordinates of k are in the reciprocal axes of the conventional cell.", "The remaining notes are on the crystal's structure and ground state.", "A partly filled 5f shell has several states in r²SCAN, and a calculation can end in one that is up to 0.1 eV per atom above the lowest, with another gap and another ranking of the magnetic orders.", "The ground state's moments on uranium are the spins alone, without the orbital moments that spin–orbit coupling brings. The real moments on uranium, and their order, may be quite different, or they may vanish.", "r²SCAN puts the filled 5f levels of uranium too high and the empty ones too low, so the real gap may be much wider than r²SCAN's, as it was by 1.5 to 2 eV in our tests of three dioxides.", "With spin–orbit coupling a gap in r²SCAN+rVV10 is usually too narrow, so it needn't be nearer the real one than the gap without.", "r²SCAN+rVV10 can choose the wrong magnetic order, or give one to a crystal that really has none."], "caution": "Some of these results are doubtful; see the notes after them.", "values": {"electron_mass_mₑ": 0.78, "electron_masses_by_direction_mₑ": {"at 11° from [11−1]": 0.74, "at 17° from [111]": 0.78, "at 10° from [1−10]": 0.82}, "electron_density_of_states_mass_mₑ": 0.43, "effective_density_of_conduction_states_at_300_K_per_cm3": 7e+18, "conduction_bottom_at": "Γ", "distance_to_the_next_conduction_band_of_its_spin_eV": 0.08, "distance_to_the_conduction_bottom_of_the_other_spin_eV": 0.06, "hole_mass_mₑ": "over 50", "hole_masses_by_direction_mₑ": {"at 14° from a": "over 50", "at 21° from the normal to the ac plane": "over 50", "at 3° from the normal to the ab plane": "over 50"}, "hole_density_of_states_mass_mₑ": 26, "effective_density_of_valence_states_at_300_K_per_cm3": 3.2e+21, "valence_top_at": "zone-boundary point k = (0.5, 0, 0.5)", "distance_to_the_next_valence_band_of_its_spin_eV": 0.0, "distance_to_the_valence_top_of_the_other_spin_eV": "over 3"}, "structure": {"cell": {"a": 7.817, "b": 8.183, "c": 9.137, "alpha": 69.97, "beta": 73.01, "gamma": 80.85}, "sites": [["U", "2i", 0.2179, 0.1822, 0.3245], ["O", "2i", 0.0286, 0.422, 0.172], ["O", "2i", 0.0583, 0.0785, 0.1667], ["O", "2i", 0.22, 0.4566, 0.3878], ["O", "2i", 0.2361, 0.0871, 0.6195], ["O", "2i", 0.3838, 0.3573, 0.0482], ["O", "2i", 0.4514, 0.9928, 0.187], ["O", "2i", 0.4745, 0.7771, 0.665], ["H", "2i", -0.0068, 0.1552, 0.0892], ["H", "2i", 0.0904, 0.5394, 0.774], ["H", "2i", 0.0875, 0.5295, 0.1063], ["H", "2i", 0.1249, 0.0372, 0.6955], ["H", "2i", 0.1192, 0.9832, 0.1233], ["H", "2i", 0.1998, 0.5728, 0.3165], ["H", "2i", 0.2642, 0.4716, 0.4713], ["H", "2i", 0.2646, 0.1755, 0.6573], ["H", "2i", 0.3546, 0.3679, 0.9479], ["H", "2i", 0.3831, 0.8731, 0.6498], ["H", "2i", 0.4331, 0.6789, 0.651], ["H", "2i", 0.4403, 0.9563, 0.8902], ["H", "2i", 0.4808, 0.8681, 0.2288], ["H", "2i", 0.4854, 0.6541, 0.9777], ["Cl", "2i", 0.1528, 0.8171, 0.4854], ["Cl", "2i", 0.2103, 0.774, 0.0449], ["Cl", "2i", 0.3464, 0.385, 0.7107]], "relaxed_in": "r²SCAN+rVV10", "starting_structure": "a calculated one from the Materials Project"}, "ground_state": {"method": "r²SCAN+rVV10", "program": "dft", "energy_above_hull_meV_per_atom": 0, "magnetic_order": "ferromagnetic", "kind_of_order_is_decided_in_this_method": false}, "notes_on_the_results": {"notes": ["The valence band comes within 0.02 eV of its top at Γ too.", "Holes, whose edge lies at the zone-boundary point k = (0.5, 0, 0.5): 270 mₑ at 14° from a, 420 at 21° from the normal to the ac plane and 2000 at 3° from the normal to the ab plane, with a harmonic mean of 460. Their band comes within 0.02 eV of that edge at Γ, where the gap counts as direct. Their density-of-states mass, that of one band with both spins which would hold as many carriers as all their valleys do, is 25.5 mₑ. At the edge's own wavevector, the next band of its spin lies 0.02 eV lower. Among the states within 0.1 eV of the edge, that vertical distance falls to zero. The other spin's edge lies about 4.27 eV lower.", "The gap of these bands, 1.46 eV, is well under HSE06's, 2.79, so their edges may be other states than the real ones, or have other shapes.", "The remaining notes are on the crystal's structure and ground state.", "The magnetic order is undecided, since the lowest states are too close to rank with confidence."], "on_the_method": {"known_error": "We have no test on magnets or on crystals of molecules or on bands as narrow as its holes', whose masses depend strongly on the functional, and whose real carriers often hop as small polarons."}}, "run_times": {"this_property": ["r²SCAN+rVV10 single point with band energies, 7 runs (50 atoms, 96 k-points, spin-polarised): from 63 s (bands at 58 k-points) to 2.4 min (bands at 320 k-points) on 16 vCPUs, summing to 10 min.", "BoltzTraP2, band interpolation and Boltzmann transport (50 atoms, 14 bands, 356 irreducible k-points): 25 s on 4 vCPUs (Intel Xeon).", "Together these used 2.7 vCPU-hours."]}}